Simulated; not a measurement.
{"material": "a (101) superlattice of rutile TiO₂ and GeO₂, with 2 and 2 planes of cations in turn, stress-free", "wanted": "its energy against competing phases", "series": ["a (101) superlattice of rutile TiO₂ and another oxide, with 2 and 2 planes of cations in turn, stress-free: that oxide changes", "a (hkl) superlattice of rutile TiO₂ and GeO₂, with 2 and 2 planes of cations in turn, stress-free: the layers' plane changes", "a (101) superlattice of rutile TiO₂ and GeO₂, stress-free: the number of planes of each changes"], "method": "Plane-wave PAW DFT in VASP 6.6.1 (a patched build, r10), at 0 K and without spin, in a neutral periodic cell, Ti₈Ge₈O₃₂. It has a cutoff of 600 eV, mostly the GW potentials, a correction for Pulay stress, and 32 k-points, moved a quarter of a step off Γ. The learned potential PET-MAD searched for distortions from 34 shaken starts, and PBEsol relaxed its lowest minimum. Each functional relaxed the atoms and the lattice itself, and went on downhill wherever a vibration at Γ was unstable, alone or with a strain, whose stiffness was taken from the learned potential. So only distortions with this cell's period were tried. Each other phase has its own search and relaxations, in a cell and on a k-mesh of its own. HSE06's energies are for the r²SCAN+rVV10 structures, as PBEsol's on a fine k-mesh plus the hybrid's change from it on a coarse one.", "definitions": "A formula unit is that of the undoped host, TiO₂, with its share of any added or missing atoms. Energies have no zero-point or thermal part, and no surfaces. A cell's framework is the bonds of the cations on Ti's sites, up to 1.3 times each one's mean length. The cell counts as its phase while it keeps most of the ideal framework's bonds, gains few others, and keeps roughly its shape, so it may be tilted, distorted, or rebuilt around a dopant. Coordinations are Hoppe's effective ones. Other compounds of these elements, which weren't tried, may lie lower.", "known_errors": ["Against measurements, where the first method is judged by marks that were set beforehand.", "The enthalpy from undoped rutile to anatase, brookite and α-PbO₂-type TiO₂, in r²SCAN+rVV10, PBEsol, the LDA and HSE06: 3 changes are off by 169%, 287%, 240% and 305% of their mean size (mark 50%); the sign is right in 0, 0, 0 and 0 of 3 (mark 100%). That misses.", "No superlattice has a check against measurements.", "No energy of splitting has a check against measurements.", "In four cases, finer k-meshes moved these energies by up to 1.5 meV per formula unit (6% of that difference), and HSE06's by up to 4 meV (1% of that one).", "The learned potential slightly favours polar forms. Of the first 135 cells that were searched again from another seed, two ended lower, by 1 and 4 meV per formula unit. "], "a_formula_unit_could_split_into": {"rutile TiO₂": 0.5, "rutile GeO₂": 0.5}, "its energy over the compounds into which it could split, in meV per formula unit": {"r²SCAN+rVV10": 61.7, "PBEsol": 54.5, "LDA": 60.1, "HSE06": 62.6, "methods_agree_on_the_sign": "yes"}, "each_phase_in_r²SCAN+rVV10": {"rutile": {"space_group": "P2_1/c", "a_b_c_A": [4.491, 4.487, 2.927], "volume_per_formula_unit_A3": 29.49, "mean_bond_A_and_coordination": {"Ti": [1.94, 5.8], "Ge": [1.898, 6.0]}, "framework's_bonds": {"ideal": 96, "lost": 0, "new": 0}, "largest_shift_from_an_ideal_site_A": 0.14, "HSE06_gap_eV": 3.79}, "rutile TiO₂": {"space_group": "P4_2/mnm", "a_b_c_A": [4.584, 4.584, 2.951], "volume_per_formula_unit_A3": 31.0, "mean_bond_A_and_coordination": {"Ti": [1.954, 6.0]}, "framework's_bonds": {"ideal": 48, "lost": 0, "new": 0}, "largest_shift_from_an_ideal_site_A": 0.0, "HSE06_gap_eV": 3.4}, "rutile GeO₂": {"space_group": "P4_2/mnm", "a_b_c_A": [4.404, 4.404, 2.875], "volume_per_formula_unit_A3": 27.87, "mean_bond_A_and_coordination": {"Ge": [1.887, 6.0]}, "framework's_bonds": {"ideal": 48, "lost": 0, "new": 0}, "largest_shift_from_an_ideal_site_A": 0.0, "HSE06_gap_eV": 3.77}}, "run_times": ["a search with the learned potential PET-MAD, 3 runs (24 to 48 atoms): 45 to 141 s each on 16 vCPUs (AMD EPYC).", "PBEsol relaxation in VASP, 3 runs (48 atoms): 723 to 1,236 s each on 32 vCPUs (Intel Xeon).", "PBEsol forces on displaced atoms in VASP, 21 runs (48 atoms): 1,018 to 2,697 s each on 32 vCPUs (AMD EPYC, Intel Xeon).", "r²SCAN+rVV10 relaxation in VASP, 3 runs (48 atoms): 4,066 to 6,534 s each on 32 vCPUs (AMD EPYC, Intel Xeon).", "PBEsol permittivity and Born charges by perturbation theory in VASP, 2 runs (48 atoms): 10,877 to 27,869 s each on 32 vCPUs (AMD EPYC, Intel Xeon).", "r²SCAN+rVV10 forces on displaced atoms in VASP, 8 runs (48 atoms): 2,256 to 3,407 s each on 32 vCPUs (AMD EPYC, Intel Xeon).", "r²SCAN+rVV10 forces on a crystal that slides across the grid in VASP, 6 runs (24 to 48 atoms): 154 to 1,818 s each on 16 vCPUs (AMD EPYC, Intel Xeon).", "perturbation theory in VASP, with no result as it passed its time limit: 32,404 s on 32 vCPUs (AMD EPYC).", "r²SCAN+rVV10 relaxation under constant forces in VASP (48 atoms): 5,586 s on 32 vCPUs (AMD EPYC).", "r²SCAN+rVV10 levels on a fine mesh in VASP (48 atoms): 688 s on 32 vCPUs (AMD EPYC).", "PBEsol relaxation under constant forces in VASP (48 atoms): 1,892 s on 32 vCPUs (AMD EPYC).", "PBEsol levels on a fine mesh in VASP, 2 runs (48 atoms): 274 to 443 s each on 32 vCPUs (AMD EPYC).", "LDA relaxation in VASP, 2 runs (48 atoms): 1,120 to 2,551 s each on 32 vCPUs (AMD EPYC, Intel Xeon).", "LDA forces on displaced atoms in VASP, 5 runs (48 atoms): 1,264 to 1,631 s each on 32 vCPUs (AMD EPYC, Intel Xeon).", "LDA permittivity and Born charges by perturbation theory in VASP (48 atoms): 10,869 s on 32 vCPUs (AMD EPYC).", "LDA relaxation under constant forces in VASP (48 atoms): 1,569 s on 32 vCPUs (AMD EPYC).", "LDA levels on a fine mesh in VASP (48 atoms): 258 s on 32 vCPUs (Intel Xeon).", "HSE06 single point in VASP, 3 runs (24 to 48 atoms): 557 to 2,067 s each on 32 vCPUs (AMD EPYC, Intel Xeon).", "dielectric-dependent hybrid single point in VASP (48 atoms): 1,450 s on 32 vCPUs (Intel Xeon).", "PBEsol relaxation in VASP, 6 runs (24 atoms): 185 to 577 s each on 16 vCPUs (AMD EPYC, Intel Xeon).", "PBEsol forces on displaced atoms in VASP, 9 runs (24 atoms): 512 to 931 s each on 16 vCPUs (AMD EPYC, Intel Xeon).", "r²SCAN+rVV10 relaxation in VASP, 4 runs (24 atoms): 936 to 1,492 s each on 16 vCPUs (AMD EPYC, Intel Xeon).", "PBEsol permittivity and Born charges by perturbation theory in VASP, 2 runs (24 atoms): 937 to 1,226 s each on 16 vCPUs (AMD EPYC).", "r²SCAN+rVV10 forces on displaced atoms in VASP, 4 runs (24 atoms): 676 to 924 s each on 16 vCPUs (AMD EPYC, Intel Xeon).", "LDA relaxation in VASP, 2 runs (24 atoms): 311 to 877 s each on 16 vCPUs (AMD EPYC).", "LDA forces on displaced atoms in VASP, 2 runs (24 atoms): 286 to 407 s each on 16 vCPUs (AMD EPYC, Intel Xeon).", "PBEsol levels on a fine mesh in VASP, 2 runs (24 atoms): 126 to 295 s each on 16 vCPUs (AMD EPYC, Intel Xeon)."]}